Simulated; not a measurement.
{"formula": "SrMg2P2", "space_group": "P-3m1", "property": "lattice thermal conductivity", "of": {"temperature_K": 600}, "method": {"name": "the phonons' Boltzmann equation with three-phonon, four-phonon and isotope scattering, and wave-like tunnelling between branches, on forces from r²SCAN", "program": "The DFT code, phono3py 4.13 and FourPhonon 1.3, with our own scripts for the force constants", "known_error": "In our test of r²SCAN near 300 K on 44 crystals that are bonded in three dimensions, it lay typically 13% above single crystals' measured values and 50% above polycrystals', and one in ten was off by a factor of 2."}, "notes": ["The crystal is taken as perfectly ordered, and any mixing of its elements on one kind of site, as in a solid solution, would usually lower the conductivity, and greatly if their masses differ widely.", "The conductivity is a mean over directions, for the perfect lattice as it is at 0 K, whether or not that survives to this temperature.", "The force constants were fitted to the forces in 114 randomly displaced supercells, with Born charges found by perturbation theory with r²SCAN.", "The strongest bonds set the cubic forces' share, which says little of a loosely held atom.", "The carriers' medians are weighted by the heat that each mode carries, and that of the free path needn't be the product of the other two. These medians follow whichever modes still carry the heat, so more scattering can raise them.", "Branches are counted from the lowest at each wavevector.", "The phonons' mesh has 2,601 wavevectors, and a listed mode's share of the heat is that of all its equivalent wavevectors together. The modes nearest Γ also stand for the longer waves that the mesh misses, so their shares, and those of the lowest frequencies, depend on the mesh.", "Tunnelling between branches is in the conductivity, and is left out of the shares of the heat and of the medians.", "Wavevectors q are in the reciprocal axes of the conventional cell.", "The remaining notes are on the crystal's structure and ground state.", "The gap in r²SCAN is typically 20 to 30% too narrow, by our tests."], "structure": {"cell": {"a": 4.298, "c": 7.257}, "sites": [["Sr", "1a", 0, 0, 0], ["Mg", "2d", "1/3", "2/3", 0.3713], ["P", "2d", "1/3", "2/3", 0.7344]], "relaxed_in": "r²SCAN", "starting_structure": "a calculated one, made by putting other elements into a structure from the Materials Project or the Crystallography Open Database and relaxing it with the learned potential PET-OMat"}, "values": {"conductivity_W_per_m_K": 3.6, "conductivity_by_axis_W_per_m_K": {"a": 3.9, "b": 3.9, "c": 3.0}, "isotopically_pure_conductivity_W_per_m_K": 3.6, "conductivity_in_100_nm_grains_W_per_m_K": 2.6, "conductivity_by_axis_within_one_100_nm_grain_W_per_m_K": {"a": 2.9, "b": 2.9, "c": 1.9}, "frequency_below_which_heat_is_carried_in_100_nm_grains_cm-1": {"50%": 88, "90%": 207}, "percent_of_heat_by_the_lowest_three_branches_in_100_nm_grains": 65, "lattice_thermal_diffusivity_mm2_per_s": 2.1, "isochoric_heat_capacity_MJ_per_m3_K": 1.74, "heat_carriers": {"median_free_path_nm": 23, "median_speed_km_per_s": 3.4, "median_lifetime_ps": 6.3, "percent_of_heat_capacity_that_carries_half_the_heat": 1.1}, "frequency_below_which_heat_is_carried_cm-1": {"50%": 69, "90%": 197}, "percent_of_heat_by_frequency_cm-1": {"0 to 25": 7, "25 to 50": 28, "50 to 75": 21, "75 to 100": 14, "100 to 125": 6, "125 to 150": 6, "150 to 175": 4, "175 to 200": 6, "200 to 225": 4, "over 225": 5}, "percent_of_heat_by_branch": {"1": 28, "2": 21, "3": 25, "4": 4, "5": 4, "6": 7, "7 to 15": 11}, "modes_that_carry_the_most_heat": [{"branch": 3, "at": "q = (1/17, 0, 0)", "equivalent_wavevectors": 6, "frequency_cm-1": 34, "speed_km_per_s": 6.3, "lifetime_ps": 28, "percent_of_heat": 4.7}, {"branch": 1, "at": "q = (1/17, 0, 0)", "equivalent_wavevectors": 6, "frequency_cm-1": 20, "speed_km_per_s": 3.7, "lifetime_ps": 55, "percent_of_heat": 3.3}, {"branch": 2, "at": "q = (1/17, 0, 1/9)", "equivalent_wavevectors": 6, "frequency_cm-1": 28, "speed_km_per_s": 3.8, "lifetime_ps": 55, "percent_of_heat": 2.9}, {"branch": 1, "at": "q = (1/17, 0, 1/9)", "equivalent_wavevectors": 6, "frequency_cm-1": 28, "speed_km_per_s": 3.7, "lifetime_ps": 55, "percent_of_heat": 2.8}, {"branch": 3, "at": "q = (0, 1/17, 1/9)", "equivalent_wavevectors": 6, "frequency_cm-1": 46, "speed_km_per_s": 6.1, "lifetime_ps": 18, "percent_of_heat": 2.5}, {"branch": 3, "at": "q = (0, 0, 1/9)", "equivalent_wavevectors": 2, "frequency_cm-1": 31, "speed_km_per_s": 6.0, "lifetime_ps": 44, "percent_of_heat": 2.5}, {"branch": 1, "at": "q = (0, 1/17, 1/9)", "equivalent_wavevectors": 6, "frequency_cm-1": 28, "speed_km_per_s": 3.7, "lifetime_ps": 41, "percent_of_heat": 2.2}, {"branch": 2, "at": "q = (1/17, 0, 0)", "equivalent_wavevectors": 6, "frequency_cm-1": 22, "speed_km_per_s": 4.1, "lifetime_ps": 28, "percent_of_heat": 2.0}], "heat_capacity_weighted_anharmonic_linewidth_percent_of_frequency": 2.5, "cubic_forces_at_classical_thermal_displacements_percent_of_harmonic": 25, "four_phonon_percent_of_heat_carrying_phonons_scattering": 8, "tunnelling_percent_of_conductivity": 4}, "ground_state": {"method": "r²SCAN", "program": "dft", "energy_above_hull_meV_per_atom": 0, "magnetic_order": "none"}, "notes_on_the_results": {"notes": ["The conductivity would be 9% higher without four-phonon scattering, and 1% lower in the relaxation-time approximation.", "Our own correction for the longest sound waves, which phono3py's mesh samples poorly, gives 11% of the conductivity.", "The grains' walls are taken to scatter every phonon. The conductivity in grains includes 0.13 W/(m K) of tunnelling, which was calculated again with the walls' scattering added to the modes' widths. The values by axis within one grain include tunnelling.", "Tunnelling isn't calculated again for the mean values without four-phonon scattering and with one isotope of each element, but is held at 0.13 W/(m K).", "By the fitted force constants, the lowest optical mode at Γ is 129 cm⁻¹, moving the atoms mostly perpendicular to c, with 56% of its kinetic energy on Sr, 24% on Mg and 21% on P; and the lowest mode of the waves that double the cell, at A, is 78 cm⁻¹, moving the atoms mostly perpendicular to c, with 85% of its kinetic energy on Sr and 11% on P. A mode can be low because its atoms are heavy, so these shares needn't show which atom is held most loosely.", "A separate calculation of its harmonic spectrum, by frozen waves, found no imaginary mode at its own wavevectors."]}, "run_times": {"this_property": ["Drawing of randomly displaced supercells: 1 s on 4 vCPUs (Intel Xeon).", "r²SCAN single point, 112 runs: from 7 s (20 atoms, 2×2×2 k-mesh) to 23 s (30 atoms, 12 k-points) on 4 vCPUs (AMD EPYC), summing to 24 min.", "r²SCAN single point, 6 runs (30 atoms): from 7 s (16 k-points) to 14 s (3×3×3 k-mesh) on 16 vCPUs (AMD EPYC), summing to 66 s.", "r²SCAN DFPT permittivity and Born charges with their ground state (5 atoms, 196 k-points, further k-points of its own for the field's response): 20 s on 4 vCPUs (AMD EPYC).", "phono3py and FourPhonon, phonon Boltzmann transport with three-phonon scattering and randomly sampled four-phonon processes, after a fit of force constants to given forces (5 atoms, 2,601 three-phonon q-points): 2.7 min on 16 vCPUs (AMD EPYC).", "Together these used 2.7 vCPU-hours."]}}